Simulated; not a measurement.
{"formula": "BaIr2Al3", "space_group": "Cmcm", "property": "electric field gradients and quadrupole couplings", "method": {"name": "r²SCAN", "program": "dft", "known_error": "These runs use's own PAW data, which differ from the ground state's."}, "notes": ["The gradients are for atoms at rest. Vzz is the tensor's principal value of largest size. A coupling is the size of eQVzz/h, for the isotope's tabulated quadrupole moment Q (Stone, IAEA, INDC(NDS)-0833, 2021). A site's number counts its element's sites in the structure's order.", "Spin–orbit coupling is left out, which can move the gradients at and beside Ir. In our tests it moved some heavy elements' by next to nothing, and Bi's in Bi₂Se₃ by over half."], "caution": "Some of these results are doubtful; see the notes after them.", "structure": {"cell": {"a": 10.842, "b": 7.743, "c": 5.636}, "sites": [["Ba", "4c", 0, 0.1421, 0.25], ["Ir", "8e", 0.3109, 0, 0], ["Al", "4c", 0, 0.5709, 0.25], ["Al", "8g", 0.2072, 0.7753, 0.25]], "relaxed_in": "r²SCAN", "starting_structure": "a calculated one from the Alexandria database"}, "values": {"sites": {"Ba": {"Vzz_1e21_V_per_m2": -13.5, "asymmetry": 0.68, "isotope": "137Ba", "quadrupole_coupling_size_MHz": 77.1, "highest_NQR_line_MHz": 41.4}, "Ir": {"Vzz_1e21_V_per_m2": -32.3, "asymmetry": 0.02, "Vzz_axis": "at 51° to its shortest bond (to Al)", "isotope": "191Ir", "quadrupole_coupling_size_MHz": 637, "highest_NQR_line_MHz": 319}, "Al1": {"Vzz_1e21_V_per_m2": -3.61, "asymmetry": 0.82, "isotope": "27Al", "quadrupole_coupling_size_MHz": 12.8, "highest_NQR_line_MHz": 3.49}, "Al2": {"Vzz_1e21_V_per_m2": 4.21, "asymmetry": 0.84, "isotope": "27Al", "quadrupole_coupling_size_MHz": 14.9, "highest_NQR_line_MHz": 4.05}}}, "ground_state": {"method": "r²SCAN", "program": "dft", "energy_above_hull_meV_per_atom": 2, "magnetic_order": "none"}, "notes_on_the_results": {"notes": ["Among the atoms of Ir, Vzz lies along 2 different directions.", "By Löwdin's projections in the DFT code, Ir's d orbitals hold 8.20 electrons, and dxy + dx²−y² − (dxz + dyz)/2 − dz² is +0.12, with z along the axis of Vzz. These counts move charge from anions to cations, so they compare only between sites with like neighbours, and to about 0.03 electron. A positive imbalance makes Vzz more positive, but uneven p orbitals, which aren't counted, often outweigh it.", "The gradient at Ir is less sure than the known error says.", "At Ba, Al1 and Al2, a coarser mesh of k-points may change the gradient by up to a quarter, or by 0.04 × 10²¹ V/m² where it is small.", "Where the asymmetry is near 1, Vzz's sign and axis say little."]}, "run_times": {"this_property": ["r²SCAN single point with electric field gradients (12 atoms, 768 k-points): 43 s on 4 vCPUs (Intel Xeon).", "r²SCAN single point with electric field gradients on a coarser k-mesh as a check (12 atoms, 420 k-points): 50 s on 4 vCPUs (Intel Xeon).", "r²SCAN single point (12 atoms, 420 k-points): 11 s on 16 vCPUs (AMD EPYC).", "Together these used 9.1 vCPU-minutes."]}}